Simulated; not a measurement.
{"material": "amorphous Zn₅₁In₂₂Ga₁₈W₉ oxide", "family": "amorphous oxide semiconductors", "design": {"base": "Zn", "second": "In", "second_percent": 22, "third": "Ga", "third_percent": 18, "fourth": "W", "fourth_percent": 9}, "nominal_atomic_percent": {"Ga": 7.56, "In": 9.24, "O": 57.98, "W": 3.78, "Zn": 21.43}, "method": "One cell of this glass, which learned potentials quenched from the melt and DFT then relaxed. One cell's values scatter about the glass's. Springs kept the hot anions from pairing. So fast a quench leaves more disorder than a real glass has, and the composition may really crystallise or unmix. VASP then calculated the cells in r²SCAN+rVV10 at one k-point, without spin. A cell counts as relaxed if no force is over 0.15 eV/Å. A learned potential proposes how the ions follow a strain or a field, and directions in which it slides are pinned. That can leave one cell's modulus a fifth too high. The moduli are Voigt's averages, an upper bound. Neighbours are counted within 1.32 times the cation's usual distance to its three nearest anions, and their means are over the cations. The mean bond length averages each kind of bond's median. The formation energy is from the elements' crystals and molecules, whose runs had their own cutoff and k-meshes, with no correction. The electrons' responses are plain r²SCAN's. ε∞ is from our DFT code, by perturbation theory on a 3×3×3 mesh, with the cells as VASP had relaxed them. The ions' part of κ is VASP's, with Born charges from a finite field at one k-point. The spectrum is VASP's, of independent electrons on a 3×3×3 mesh, with the empty bands raised by HSE06's shift. Tauc's line is fitted where α is 30,000 to 200,000 per cm, and no gap is given where it ends well below the cells' lowest transitions. The index is at 633 nm, from our DFT code's ε∞, with that spectrum's dispersion.", "check_against_measurements": {"summary": "Against measurements on dense films and bulk glasses of oxides and oxynitrides, this method's mean error, and its root-mean-square error in a change, were: density 1% low and 5% (45 cases); Young's modulus 18% low and 21% (29 cases); index 1% high and 3% (34 cases); dielectric constant κ 3% low and 37% (76 cases); Tauc gap 13% low and 23% (31 cases, and 1 with no value). Over amorphous materials of all sorts, they were 1% high and 2% for 50 bond lengths, and 1% high and 13% for 53 coordination numbers. No formation energy or thermal conductivity was compared. Those cases had ε∞ from VASP's finite field at one k-point, so the index and κ with our DFT code's ε∞ haven't been compared with measurements.", "properties": {"density": {"bar": "met", "least_change_taken_as_resolved": "12%"}, "Young's modulus": {"bar": "missed, with an error in a change of 21% (23% among films), against a bar of 11% and 64% for predicting no change", "least_change_taken_as_resolved": "26%"}, "refractive index": {"bar": "missed, with an error in a change of 4.1% among films, against a bar of 3.5% and 19% for predicting no change", "least_change_taken_as_resolved": "7%"}, "dielectric constant κ": {"bar": "missed, with an error in a change of 37% (45% among films), against a bar of 15% and 90% for predicting no change", "least_change_taken_as_resolved": "57%"}, "mean bond length": {"bar": "missed, with an error in a change of 2.7% among films, against a bar of 2% and 22% for predicting no change", "least_change_taken_as_resolved": "4%"}, "mean coordination number": {"bar": "missed, with an error in a change of 13% (15% among films), against a bar of 10% and 69% for predicting no change", "least_change_taken_as_resolved": "17%"}}}, "atoms_in_the_cell": {"Ga": 8, "In": 8, "O": 57, "W": 4, "Zn": 21}, "density_g_per_cm3": 5.88, "youngs_modulus_gpa": 96.206, "mean_coordination": 4.683, "mean_bond_length_angstrom": 1.987, "formation_energy_ev_per_atom": -1.811, "static_dielectric_constant": 12.445, "refractive_index": 2.032, "bulk_modulus_gpa": 89.619, "shear_modulus_gpa": 36.412, "electronic_dielectric_constant": 3.947, "hse06_gap_between_levels_at_gamma_ev": 3.09, "failures": [], "structure_from_the_learned_potential": {"cubic_cell_side_angstrom": 10.841, "positions_angstrom": {"Ga": [[2.33, 4.002, 3.95], [4.716, 2.045, 3.849], [4.809, 10.632, 9.771], [8.58, 5.231, 4.034], [10.064, 8.005, 5.127], [1.433, 1.612, 6.005], [2.19, 10.603, 0.928], [2.508, 6.837, 5.166]], "In": [[8.578, 1.724, 9.059], [0.596, 3.233, 9.154], [2.978, 3.197, 1.014], [9.497, 9.785, 2.041], [7.552, 9.159, 7.475], [4.571, 0.501, 6.424], [7.264, 2.872, 5.638], [10.46, 9.926, 9.682]], "O": [[8.612, 1.826, 6.982], [0.822, 7.646, 6.027], [5.153, 6.337, 2.201], [9.476, 3.834, 8.639], [3.708, 5.616, 0.081], [1.355, 5.707, 8.747], [2.224, 2.208, 4.382], [1.791, 1.537, 1.336], [4.464, 6.099, 5.309], [0.027, 0.859, 5.067], [3.76, 7.008, 8.598], [5.969, 9.289, 9.072], [6.133, 0.454, 0.078], [2.192, 10.069, 2.749], [4.662, 1.015, 8.42], [6.805, 6.102, 9.856], [2.629, 7.427, 3.368], [9.066, 9.275, 6.021], [6.436, 7.295, 7.129], [0.879, 8.93, 8.478], [4.286, 4.452, 8.174], [4.579, 0.234, 4.184], [1.836, 5.143, 5.196], [10.617, 1.3, 9.746], [2.504, 0.27, 6.584], [6.228, 8.231, 0.764], [1.122, 6.77, 1.084], [1.902, 4.592, 2.186], [4.785, 2.671, 0.214], [7.867, 1.09, 4.543], [10.365, 8.49, 3.384], [9.308, 3.607, 4.88], [6.087, 1.809, 2.517], [6.836, 2.809, 9.56], [2.51, 3.576, 9.817], [0.127, 3.714, 0.443], [8.352, 1.701, 0.572], [6.934, 4.005, 1.152], [7.768, 6.689, 2.775], [10.08, 5.171, 2.871], [0.863, 2.897, 7.13], [7.518, 9.489, 2.809], [7.115, 4.526, 7.094], [9.087, 7.303, 8.289], [4.061, 3.624, 3.13], [9.504, 5.938, 0.312], [0.503, 9.801, 0.758], [10.173, 0.902, 2.472], [8.915, 8.92, 0.182], [9.052, 6.463, 5.311], [3.365, 10.004, 10.601], [3.301, 8.515, 5.773], [6.933, 4.444, 4.212], [6.105, 9.924, 6.11], [5.354, 8.438, 3.79], [5.199, 2.422, 5.628], [8.532, 10.446, 8.864]], "W": [[3.096, 5.457, 9.194], [10.84, 5.347, 1.285], [6.614, 2.259, 0.844], [6.511, 7.907, 2.48]], "Zn": [[5.925, 5.541, 0.624], [10.55, 1.77, 0.814], [9.903, 3.433, 6.699], [6.568, 10.558, 4.228], [8.115, 6.233, 6.956], [7.639, 4.514, 9.032], [9.181, 0.31, 5.901], [5.251, 5.163, 3.764], [5.629, 7.41, 8.975], [3.53, 9.354, 3.928], [0.183, 7.209, 7.928], [1.173, 8.33, 2.428], [1.191, 0.805, 3.344], [5.198, 8.021, 5.817], [4.881, 2.776, 9.06], [3.12, 6.304, 1.899], [9.495, 1.974, 3.885], [8.489, 7.193, 10.138], [5.373, 5.207, 6.686], [7.304, 9.838, 10.517], [1.895, 9.3, 6.917]]}}, "structure_relaxed_by_dft": {"cubic_cell_side_angstrom": 10.829, "positions_angstrom": {"Ga": [[2.302, 4.003, 3.939], [4.666, 2.041, 3.852], [4.804, 10.612, 9.747], [8.56, 5.244, 4.011], [10.056, 8.001, 5.113], [1.45, 1.613, 6.007], [2.195, 10.594, 0.924], [2.501, 6.826, 5.169]], "In": [[8.575, 1.715, 9.046], [0.592, 3.236, 9.137], [3.001, 3.214, 1.02], [9.464, 9.805, 2.053], [7.563, 9.122, 7.474], [4.57, 0.472, 6.41], [7.248, 2.873, 5.631], [10.438, 9.903, 9.68]], "O": [[8.601, 1.831, 6.977], [0.825, 7.637, 6.024], [5.16, 6.345, 2.198], [9.474, 3.857, 8.62], [3.733, 5.561, 0.094], [1.337, 5.692, 8.716], [2.267, 2.193, 4.377], [1.825, 1.548, 1.336], [4.421, 6.081, 5.315], [0.039, 0.87, 5.063], [3.74, 7.003, 8.633], [5.97, 9.274, 9.051], [6.115, 0.458, 0.08], [2.207, 10.055, 2.742], [4.656, 1.016, 8.396], [6.789, 6.092, 9.856], [2.626, 7.413, 3.361], [9.058, 9.274, 6.01], [6.419, 7.267, 7.12], [0.863, 8.905, 8.477], [4.263, 4.439, 8.149], [4.578, 0.217, 4.185], [1.789, 5.135, 5.192], [10.612, 1.294, 9.72], [2.503, 0.255, 6.592], [6.224, 8.253, 0.753], [1.137, 6.764, 1.059], [1.86, 4.577, 2.174], [4.804, 2.701, 0.202], [7.871, 1.119, 4.53], [10.359, 8.505, 3.375], [9.292, 3.626, 4.865], [6.059, 1.813, 2.525], [6.854, 2.8, 9.561], [2.498, 3.586, 9.82], [0.119, 3.696, 0.427], [8.35, 1.677, 0.584], [6.956, 4.004, 1.167], [7.781, 6.683, 2.765], [10.072, 5.18, 2.859], [0.867, 2.91, 7.119], [7.503, 9.478, 2.819], [7.101, 4.499, 7.104], [9.051, 7.316, 8.276], [4.044, 3.643, 3.114], [9.503, 5.933, 0.286], [0.493, 9.803, 0.766], [10.183, 0.916, 2.472], [8.903, 8.912, 0.197], [9.033, 6.466, 5.309], [3.353, 9.97, 10.57], [3.307, 8.51, 5.782], [6.902, 4.461, 4.233], [6.128, 9.914, 6.112], [5.359, 8.404, 3.801], [5.184, 2.413, 5.631], [8.52, 10.428, 8.856]], "W": [[3.076, 5.431, 9.184], [0.008, 5.334, 1.269], [6.612, 2.256, 0.854], [6.499, 7.886, 2.468]], "Zn": [[5.879, 5.49, 0.613], [10.558, 1.762, 0.808], [9.886, 3.452, 6.682], [6.577, 10.565, 4.224], [8.098, 6.198, 6.949], [7.648, 4.519, 9.049], [9.173, 0.321, 5.894], [5.224, 5.173, 3.764], [5.61, 7.394, 8.971], [3.535, 9.323, 3.919], [0.175, 7.178, 7.923], [1.171, 8.322, 2.401], [1.204, 0.794, 3.344], [5.198, 8.008, 5.815], [4.918, 2.774, 9.031], [3.112, 6.307, 1.876], [9.506, 1.995, 3.876], [8.461, 7.192, 10.142], [5.366, 5.191, 6.672], [7.288, 9.823, 10.523], [1.882, 9.276, 6.917]]}}, "run_times": ["r²SCAN response to a field in our DFT code, 4 runs (98 to 99 atoms): 29 to 38 s each on one H100."]}